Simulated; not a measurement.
{"formula": "Ag2HfBr6", "space_group": "R-3", "property": "spin–orbit splittings at the band edges", "method": {"name": "r²SCAN with spin–orbit coupling", "program": "dft", "known_error": "In our tests on 11 semiconductors with no atom heavier than tellurium, r²SCAN's split-off energies were typically 5% under the measured ones (in Carrier and Wei, arXiv:cond-mat/0403409), while its gaps are usually too narrow, and its spin splittings have had only one test against measurement (Sakano et al., arXiv:1205.3005)."}, "notes": ["The bands, and so the gap, were made self-consistent with spin–orbit coupling, with no atom moved.", "The crystal has an inversion, which with time reversal keeps every level twofold, so no band's spins are split.", "Coordinates of k are in the reciprocal axes of the conventional cell.", "The remaining notes are on the crystal's structure and ground state.", "r²SCAN+rVV10 puts Cu's and Ag's filled d levels too high, so such a compound's gap is typically 1 to 2 eV too narrow, and can close.", "With spin–orbit coupling a gap in r²SCAN+rVV10 is usually too narrow, so it needn't be nearer the real one than the gap without."], "values": {"r²SCAN_gap_without_the_coupling_eV": 2.78, "r²SCAN_gap_with_the_coupling_eV": 2.66, "valence_top_at": "zone-boundary point k = (0, 0, 1.5)", "conduction_bottom_at": "zone-boundary point k = (0.5, 0, 0.5)", "valence_spin_splitting_meV": 0, "valence_spin_splitting_coefficient_α_eV_Å": 0, "conduction_spin_splitting_meV": 0, "conduction_spin_splitting_coefficient_α_eV_Å": 0}, "structure": {"cell": {"a": 6.863, "c": 18.431}, "sites": [["Ag", "6c", 0, 0, 0.1982], ["Hf", "3a", 0, 0, 0], ["Br", "18f", 0.0044, 0.375, 0.748]], "relaxed_in": "r²SCAN+rVV10", "starting_structure": "a calculated one from the Alexandria database"}, "ground_state": {"method": "r²SCAN+rVV10", "program": "dft", "energy_above_hull_meV_per_atom": 5, "magnetic_order": "none"}, "notes_on_the_results": {"notes": ["Without the coupling, neither edge is a threefold level that lies clear of the other bands, so no split-off energy is given."]}, "run_times": {"this_property": ["r²SCAN single point, 2 runs (9 atoms): 6 s (50 k-points) and 17 s (196 k-points) on 4 vCPUs (Intel Xeon).", "r²SCAN single point with band energies, 3 runs (9 atoms, 50 k-points): from 9 s (bands at 15 k-points) to 27 s (bands at 41 k-points) on 4 vCPUs (Intel Xeon), summing to 55 s.", "r²SCAN+SOC single point with band energies (9 atoms, 50 k-points, with a search for the band edges over many further k-points): 13 s on 16 vCPUs (Intel Xeon).", "Together these used 8.7 vCPU-minutes."]}}